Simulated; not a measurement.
{"formula": "Na2Sm2Ti3O10", "space_group": "I4/mmm", "property": "band gap under pressure", "method": {"name": "r²SCAN, from cells of slightly less and more volume with the shape and atoms relaxed, at 0 K", "program": "our DFT code", "known_error": "In our tests of r²SCAN on nine mostly stiff crystals without moments, the gap's dE/d ln V was on average 1.0 eV from the measured one and its dE/dP 7 meV per GPa, though a soft crystal's error per GPa can be many times that; none of those tests used our PAW files with 4f in the core."}, "notes": ["The remaining notes are on the crystal's structure and ground state.", "Sm is calculated as trivalent, with its 4f electrons held in the core, so their moment and levels are left out. Its PAW file is pslibrary's, regenerated with an added f projector that was set by agreement with VASP.", "Sm's empty 4f level may really lie below the conduction band, and narrow the gap.", "The gap in r²SCAN is usually too narrow, unless a real 4f level lies inside it."], "caution": "Some of these results are doubtful; see the notes after them.", "values": {"gap_slope_with_pressure_meV_per_GPa": null, "gap_slope_with_log_volume_eV": null, "least_direct_gap_slope_with_log_volume_eV": null, "hydrostatic_bulk_modulus_GPa": 135}, "structure": {"cell": {"a": 3.802, "c": 28.394}, "sites": [["Na", "4e", 0, 0, 0.288], ["Sm", "4e", 0, 0, 0.4247], ["Ti", "2a", 0, 0, 0], ["Ti", "4e", 0, 0, 0.1464], ["O", "4c", 0, 0.5, 0], ["O", "4e", 0, 0, 0.0674], ["O", "4e", 0, 0, 0.2079], ["O", "8g", 0, 0.5, 0.131]], "relaxed_in": "r²SCAN", "starting_structure": "a calculated one from the Materials Project"}, "ground_state": {"method": "r²SCAN", "program": "our DFT code", "energy_above_hull_meV_per_atom": 46, "band_gap_eV": 2.55, "magnetic_order_without_4f_moments": "none"}, "notes_on_the_results": {"notes": ["With 2% less and more volume (steps of 0.02 in ln V), and the shape and atoms relaxed, the pressure changes by +2.84 and −2.58 GPa, which is a bulk modulus of 135 GPa. Each 1% of volume changes a by 0.25% and c by 0.50%.", "The r²SCAN gap changes by +11 meV when squeezed and by −22 meV when stretched. Those make no single slope. The squeezed side alone gives a dE/d ln V of −0.57 eV and the stretched side −1.11, and neither counts as a result.", "The least direct gap changes by −9 meV when squeezed and by −2 meV when stretched. Those make no single slope. The squeezed side alone gives a dE/d ln V of 0.47 eV and the stretched side −0.09, and neither counts as a result."]}, "run_times": {"this_property": ["Our DFT code, r²SCAN relaxation in a fixed cell, 5 runs (17 atoms, 200 k-points): from 11 s (1 step) to 19 s (6 steps) on 16 vCPUs (AMD EPYC), summing to 76 s.", "Our DFT code, r²SCAN single point with band energies, 3 runs (17 atoms, 49 k-points): from 14 s to 15 s (both of those: bands at 34 k-points) on 4 vCPUs (AMD EPYC), summing to 44 s.", "Together these used 23 vCPU-minutes."]}}